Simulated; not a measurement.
{"formula": "CuBeGaSe3", "space_group": "Cm", "property": "point defect", "of": {"defect": "F on Se's site", "site": ["Se", "2a", 0.4933, 0, 0.7338]}, "method": {"name": "HSE06 supercell at one k-point, with the atoms held where r²SCAN left them after a search in PBEsol, and corrected for its size", "program": "VASP 6.6.1, with our DFT code for the band gap and the permittivities, and pydefect 0.10.1 for the correction"}, "notes": ["Only the nearest neighbours are listed, so longer bonds may be left out.", "The remaining notes are on the crystal's structure and ground state.", "r²SCAN puts Cu's and Ag's filled d levels too high, so such a compound's gap is typically 0.6 to 1.1 eV too narrow, and can close."], "structure": {"cell": {"a": 12.736, "b": 3.841, "c": 5.482, "beta": 115.42}, "sites": [["Cu", "2a", 0, 0, 0], ["Be", "2a", 0.3395, 0, 0.3417], ["Ga", "2a", 0.6694, 0, 0.6829], ["Se", "2a", 0.1771, 0, 0.4139], ["Se", "2a", 0.4933, 0, 0.7338], ["Se", "2a", 0.8373, 0, 0.1153]], "relaxed_in": "r²SCAN", "starting_structure": "a calculated one, made by putting other elements into a structure from the Materials Project or the Crystallography Open Database and relaxing it with the learned potential PET-OMat"}, "values": {"host_band_gap_eV": 1.79, "stable_charges": [1, -1], "further_charges_may_be_stable": true, "transition_levels": [{"charges": "+1/-1", "above_valence_band_eV": 0.82, "below_conduction_band_eV": 0.97}]}, "ground_state": {"method": "r²SCAN", "program": "our DFT code", "energy_above_hull_meV_per_atom": 27, "magnetic_order": "none"}, "notes_on_the_results": {"notes": ["Charges from +1 to −1 were calculated, in a supercell of 54 atoms whose images lie 11.5 Å apart. There, at one mean-value k-point, away from Γ, VASP relaxed 13 defect structures with PBEsol, and then, with r²SCAN, the best at each charge that the defect held. A relaxation stops, often at its first step in the second functional, once it is predicted to gain under 4 meV more in the first or 8 meV in the second, and that gain is counted. One that runs out of steps may have up to 50 meV left. The size correction (after Kumagai and Oba) uses a static permittivity of 9.7 to 10.3 by axis. Of three sites it is on the one that is lowest at a charge of +1, by 0.32 and 0.59 eV in PBEsol. Its other charges were started only there, and on another site its levels may differ.", "VASP then ran HSE06 on three of the defect's structures and on the perfect cell, with the atoms held. Those are the states that were stable in r²SCAN or might become so, and the hybrid hasn't tested any other charge. The valence-band top is the perfect cell's highest level, moved by r²SCAN's step from its k-point to the true top, and the gap of 1.8 eV is HSE06's by our DFT code.", "As the Fermi level rises through the gap, the defect's charge goes from +1 to −1. (+1/−1) lies 0.82 eV above the valence-band top and 0.97 eV below the conduction-band bottom. It takes more than one electron at once, but there the charge 0 lies 0.07 eV higher, so near that a negative U isn't shown.", "Counting from the valence-band top, the study from r²SCAN's energies, in the same gap, has (+1/−1) at 0.72 eV.", "At a charge of +1, it has 1 Be at 1.55 Å and 1 Ga at 2.09 Å, where Se had 1 Be at 2.20 Å, 1 Ga at 2.38 Å and 2 Cu at 2.39 Å (of which 2 Cu are now 3.45 to 3.52 Å away), and lies 0.8 Å off the site. At a charge of −1, it has 1 Be at 1.46 Å and 1 Ga at 2.45 Å, where Se had 1 Be at 2.20 Å, 1 Ga at 2.38 Å and 2 Cu at 2.39 Å (of which 2 Cu are now 2.77 to 2.88 Å away), and lies 0.9 Å off the site, and one Ga atom has moved 1.1 Å towards the defect's site."], "on_the_method": {"known_error": "Twenty donors' levels were 0.13 eV from measured ones on average, but the eight deeper than 0.1 eV were 0.3 off and the worst 1.2."}}, "run_times": {"this_property": ["Our DFT code, r²SCAN single point (6 atoms, 72 k-points): 5 s on 4 vCPUs (AMD EPYC 9R45).", "Our DFT code, HSE06 single point with band energies (6 atoms, 135 k-points, bands at 4 k-points): 91 s on 16 vCPUs (AMD EPYC).", "Our DFT code, r²SCAN single point with band energies (6 atoms, 144 k-points, bands at 4 k-points): 9 s on 4 vCPUs (AMD EPYC).", "Our DFT code, r²SCAN DFPT Γ-point phonons, permittivity and Born charges with their ground state (6 atoms, 192 k-points, 1,296-point k-mesh for the density and further k-points of its own for the field's response): 2.0 min on 16 vCPUs (AMD EPYC).", "pydefect, finite-size charge corrections, 14 runs: 1 to 3 s each on 4 vCPUs (AMD EPYC), summing to 34 s.", "Its runs, timed or not, include those on the perfect crystal, and the semilocal search for the defect's structures."]}}